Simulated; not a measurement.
{"formula": "K7Ag3O8", "space_group": "P1", "property": "band gap", "method": {"name": "HSE06, without phonons or spin–orbit coupling, but for the values that name the coupling", "program": "dft", "known_error": "In our one test on a compound with trivalent Cu, Ag or Au, the mixed-valent AgO, HSE06's gap was a few tenths of an eV narrower than the measured one, though it often overstates other metals' gaps between d levels."}, "notes": ["If this gap lies between the filled and the empty d levels of Ag, excitations within that shell can absorb light far below it.", "Coordinates of k are in the reciprocal axes of the conventional cell."], "caution": "The crystal's structure or ground state is in some doubt; see the notes after the results.", "structure": {"cell": {"a": 6.261, "b": 6.854, "c": 8.751, "alpha": 70.8, "beta": 73, "gamma": 88.18}, "sites": [["K", "1a", 0, 0, 0], ["K", "1a", 0.0158, 0.0366, 0.5741], ["K", "1a", 0.2075, 0.3104, 0.1587], ["K", "1a", 0.5269, 0.7653, 0.6764], ["K", "1a", 0.5481, 0.7897, 0.2323], ["K", "1a", 0.64, 0.2423, 0.3322], ["K", "1a", 0.8849, 0.5588, 0.9108], ["Ag", "1a", 0.0243, 0.6548, 0.3789], ["Ag", "1a", 0.2724, 0.4043, 0.6209], ["Ag", "1a", 0.5257, 0.1551, 0.8581], ["O", "1a", 0.1551, 0.6864, 0.5642], ["O", "1a", 0.2352, 0.4137, 0.4005], ["O", "1a", 0.3082, 0.3916, 0.8427], ["O", "1a", 0.3926, 0.1235, 0.6744], ["O", "1a", 0.6216, 0.2058, 0.0392], ["O", "1a", 0.7006, 0.9093, 0.8696], ["O", "1a", 0.8626, 0.911, 0.358], ["O", "1a", 0.9196, 0.5921, 0.2059]], "relaxed_in": "r²SCAN", "starting_structure": "a guess, made by putting other elements into another crystal's structure, and relaxing or resizing it with learned potentials"}, "values": {"band_gap_eV": 2.71, "gap_type": "indirect, but nearly direct", "valence_top_at": "zone-boundary point k = (0.5, 0.5, 0.5)", "conduction_bottom_at": "Γ", "least_direct_gap_eV": 2.73, "least_direct_gap_at": "Γ", "band_gap_with_spin_orbit_eV": 2.71}, "ground_state": {"method": "r²SCAN", "program": "dft", "energy_above_hull_meV_per_atom": 0, "band_gap_eV": 1.47, "magnetic_order": "none"}, "notes_on_the_results": {"notes": ["Spin–orbit coupling doesn't change the gap in r²SCAN on this structure, and so is taken not to change HSE06's.", "In hindsight, the test on AgO probably shows no error of HSE06's.", "The remaining notes are on the crystal's structure and ground state.", "The crystal's relaxation moved far from the starting structure."]}, "run_times": {"this_property": ["HSE06 single point with band energies (18 atoms, 48 k-points, bands at 4 k-points): 47 s on 32 vCPUs (Intel Xeon).", "r²SCAN+SOC single point with band energies (18 atoms, 36 k-points, with a search for the band edges over many further k-points): 1.9 min on 16 vCPUs (Intel Xeon).", "Together these used 55 vCPU-minutes.", "Of these, the runs added for a study of the band edges with spin–orbit coupling (methods run: r²SCAN+SOC) used 30 vCPU-minutes.", "A calculation may also rest on runs that weren't added for it."]}}